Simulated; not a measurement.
{"material": "amorphous Nb₀.₉Ga₀.₁O₂.₄ on monolayer WS₂", "family": "amorphous insulators on monolayer channels", "design": {"channel": "WS2", "host": "Nb", "guest": "Ga", "share": 0.1, "nitrogen": 0}, "what": "one periodic stack of amorphous Nb₀.₉Ga₀.₁O₂.₄ and monolayer WS₂, with two interfaces", "formula": "Ga3Nb29W12H8O81S24", "method": "A stack is periodic, with one perfect trigonal prismatic sheet of 12 formula units between the two faces of a film of the insulator. The film was melted and quenched alone by the learned potential PET-MAD, with every mass set to 25 u, and four hydrogens on each face, which extra anions balance (two H₂O in an oxide). Restraints kept it within 21 Å, the anions apart, and each hydrogen on an anion near its face. That potential, with D3's dispersion, laid the sheet on the film and set the stack's height. Then r²SCAN+rVV10 relaxed its atoms for up to about eight steps at Γ, and r²SCAN at one other k-point lined up the sheet and the film's middle by the potentials at their atoms. The insulator's edges are medians over 6 cells of the glass alone, which PET-MAD quenched and r²SCAN relaxed. They are from PBE0 with 1/ε∞ of exact exchange, in one snapshot of PET-MAD's zero-point and 300 K vibrations. The sheet is cut from the 2H crystal, as r²SCAN+rVV10 relaxes that. Its edges are the free sheet's in HSE06, each moved as spin–orbit coupling moves r²SCAN's. The code is our DFT code, but for the crystal, the spin–orbit shifts and the glass's ε∞, which are VASP's.", "check_against_measurements": {"summary": "This method failed its check, against 20 barriers for holes by photoemission on MoS₂ and WS₂ of one or more layers. A change of insulator was 1.31 eV off (root mean square), where 0.5 was allowed and predicting no change gives 1.28. The values were 1.0 eV off, and the worst, one each of TiO₂ and ZnO, 2.5 eV. Three changes of channel on silica were 0.95 eV off, against 0.57. Six conduction edges by internal photoemission were from 0.4 eV too low to 1.4 eV too high. These figures are from before hydrogen was tethered to the anions in the melt. The channel's gap, which the barrier for electrons subtracts, is unchecked, as are the density, the permittivity and the bonds.", "properties": {}}, "caveats": ["The barriers rest on the dipoles of the film's faces, which the potential and the assumed amount of hydrogen set, and the standard errors leave that out. The potential feels no long-range field, and nothing keeps a film unpolarised. So a stack's barriers are for the film's middle, between faces whose own can differ by 2 eV. An insulator that is grown on a sheet may meet it quite differently, and its screening of the sheet's gap isn't included.", "A stack has a gap if r²SCAN gives it over 0.3 eV at its one k-point. The others are averaged in, and the mean is unsound if they are the majority.", "By our own rule, a cell is partly crystallised if its cations' strongest Bragg peak is over half a perfect crystal's. Glassy ones have 0.15 to 0.4 of it, and some lie between.", "The hybrid's gaps of these glasses can miss those of real films by about 2 eV either way. Silica's is 9.9 eV against a measured 8.9 (Afanas'ev and Stesmans, 2000).", "The quick quench leaves defects in some films, such as molecules of water, or silicon with under four anions."], "this_stack": {"electron_barrier_ev": 0.132, "hole_barrier_ev": 3.186, "r2scan_gap_at_one_k_point_ev": 1.53}, "mean_of_all_stacks": {"electron_barrier_ev": -0.02, "hole_barrier_ev": 3.338, "percent_with_a_gap": 100.0}, "partly_crystallised": false, "strongest_bragg_peak_of_the_cations": 0.26, "closest_pair_across_without_hydrogen": {"atoms": "S–O", "angstrom": 2.9}, "hydrogens_on_no_anion": 0, "oxygens_with_two_or_more_hydrogens": 2, "quench_ps": 15.0, "structure_from_learned_potential": {"lattice_angstrom": [[10.97, 0.0, 0.0], [-5.485, 9.5, 0.0], [0.0, 0.0, 26.482]], "sites_fractional": [["W", 0.1619, 0.6455, 0.0562], ["S", 0.8288, 0.3123, 0.9974], ["S", 0.8289, 0.3117, 0.1154], ["W", 0.3283, 0.9776, 0.0564], ["S", 0.9949, 0.6445, 0.9975], ["S", 0.9958, 0.6453, 0.1155], ["W", 0.1608, 0.1435, 0.0571], ["S", 0.8279, 0.8105, 0.9978], ["S", 0.8295, 0.8123, 0.1158], ["W", 0.3291, 0.4775, 0.057], ["S", 0.9956, 0.1447, 0.9973], ["S", 0.9947, 0.1456, 0.1156], ["W", 0.4954, 0.8115, 0.0568], ["S", 0.163, 0.4783, 0.9977], ["S", 0.1614, 0.478, 0.1146], ["W", 0.4947, 0.311, 0.057], ["S", 0.1619, 0.9782, 0.9974], ["S", 0.1623, 0.9775, 0.1157], ["W", 0.6627, 0.645, 0.0574], ["S", 0.3268, 0.3098, 0.9988], ["S", 0.3283, 0.3113, 0.1161], ["W", 0.829, 0.9783, 0.0566], ["S", 0.4965, 0.6441, 0.9991], ["S", 0.4952, 0.6451, 0.116], ["W", 0.662, 0.1446, 0.0564], ["S", 0.3292, 0.8109, 0.9973], ["S", 0.328, 0.8109, 0.1155], ["W", 0.8292, 0.4784, 0.0569], ["S", 0.4952, 0.1456, 0.9975], ["S", 0.4953, 0.1446, 0.1154], ["W", 0.9957, 0.8118, 0.0565], ["S", 0.6622, 0.4785, 0.9985], ["S", 0.6622, 0.4779, 0.116], ["W", 0.9945, 0.3106, 0.0562], ["S", 0.6618, 0.9773, 0.9975], ["S", 0.6621, 0.9786, 0.1155], ["Nb", 0.109, 0.4894, 0.2869], ["O", 0.5637, 0.7341, 0.5032], ["Nb", 0.2496, 0.7686, 0.8257], ["Nb", 0.039, 0.3913, 0.6925], ["O", 0.299, 0.523, 0.8075], ["O", 0.6588, 0.3179, 0.6209], ["Nb", 0.5673, 0.0309, 0.4023], ["O", 0.6834, 0.2142, 0.3782], ["O", 0.6879, 0.5937, 0.5696], ["O", 0.9746, 0.4482, 0.6253], ["O", 0.9991, 0.0799, 0.59], ["O", 0.3653, 0.6737, 0.5638], ["Nb", 0.4688, 0.3256, 0.7611], ["Nb", 0.7163, 0.8854, 0.4563], ["O", 0.7386, 0.0147, 0.4044], ["O", 0.079, 0.1903, 0.4919], ["O", 0.7556, 0.3848, 0.5246], ["O", 0.9887, 0.3608, 0.5367], ["Nb", 0.9961, 0.9899, 0.517], ["O", 0.9755, 0.7735, 0.6416], ["O", 0.4458, 0.9083, 0.3559], ["O", 0.1368, 0.6377, 0.7818], ["O", 0.8651, 0.3906, 0.7115], ["Nb", 0.8683, 0.3772, 0.3694], ["O", 0.459, 0.1509, 0.5467], ["O", 0.0207, 0.348, 0.766], ["O", 0.9857, 0.6115, 0.5492], ["O", 0.9992, 0.9627, 0.7731], ["O", 0.4339, 0.6621, 0.8949], ["O", 0.3699, 0.0231, 0.6374], ["O", 0.8884, 0.6488, 0.4491], ["Nb", 0.0847, 0.3554, 0.4748], ["Nb", 0.4294, 0.4145, 0.4606], ["O", 0.3018, 0.1284, 0.7693], ["O", 0.9031, 0.4095, 0.8368], ["Nb", 0.5488, 0.6342, 0.5703], ["O", 0.9072, 0.3374, 0.307], ["Nb", 0.8098, 0.805, 0.8057], ["Nb", 0.3157, 0.0258, 0.7069], ["O", 0.9513, 0.0293, 0.3396], ["O", 0.3981, 0.3466, 0.8229], ["O", 0.2073, 0.5702, 0.6901], ["O", 0.8943, 0.8388, 0.8638], ["Ga", 0.0102, 0.8268, 0.419], ["O", 0.1715, 0.9842, 0.5576], ["O", 0.6441, 0.5205, 0.4731], ["O", 0.7855, 0.487, 0.3637], ["O", 0.1857, 0.3872, 0.2837], ["O", 0.7202, 0.9096, 0.7904], ["O", 0.8139, 0.9779, 0.5173], ["O", 0.0758, 0.5399, 0.363], ["O", 0.1883, 0.5605, 0.5005], ["O", 0.7057, 0.1336, 0.7786], ["O", 0.6275, 0.6374, 0.8232], ["O", 0.4371, 0.0665, 0.4387], ["O", 0.66, 0.7297, 0.4111], ["O", 0.4753, 0.4499, 0.9107], ["Nb", 0.4627, 0.2092, 0.6134], ["O", 0.3533, 0.2304, 0.4728], ["O", 0.198, 0.9013, 0.8377], ["O", 0.8604, 0.925, 0.6774], ["O", 0.52, 0.45, 0.3937], ["O", 0.9209, 0.7976, 0.5367], ["O", 0.0559, 0.5182, 0.2217], ["O", 0.3088, 0.861, 0.51], ["O", 0.1816, 0.6256, 0.8764], ["O", 0.6607, 0.8361, 0.6002], ["O", 0.8426, 0.7112, 0.7465], ["O", 0.1353, 0.1183, 0.8717], ["O", 0.1834, 0.4098, 0.603], ["Nb", 0.8038, 0.3226, 0.7769], ["O", 0.4853, 0.4892, 0.7345], ["O", 0.3279, 0.2689, 0.6076], ["Nb", 0.1473, 0.5418, 0.5749], ["Nb", 0.9712, 0.8591, 0.7055], ["O", 0.6458, 0.3561, 0.7801], ["O", 0.8803, 0.7569, 0.3636], ["Nb", 0.5776, 0.9245, 0.7546], ["Ga", 0.1546, 0.0336, 0.8154], ["Nb", 0.0743, 0.7912, 0.5833], ["O", 0.4455, 0.8533, 0.8114], ["O", 0.2655, 0.422, 0.4414], ["Nb", 0.103, 0.456, 0.8305], ["Nb", 0.383, 0.7437, 0.4957], ["O", 0.3298, 0.6948, 0.4247], ["O", 0.4471, 0.9923, 0.7347], ["O", 0.2154, 0.3495, 0.6961], ["O", 0.1474, 0.0678, 0.6755], ["O", 0.1897, 0.7232, 0.6066], ["O", 0.9474, 0.3239, 0.4276], ["O", 0.7575, 0.141, 0.5886], ["Nb", 0.4503, 0.5356, 0.8504], ["Nb", 0.1435, 0.2076, 0.6354], ["O", 0.9667, 0.2086, 0.6638], ["Nb", 0.3233, 0.0438, 0.4944], ["Nb", 0.8152, 0.3314, 0.5799], ["Nb", 0.2511, 0.731, 0.3676], ["Nb", 0.7747, 0.0024, 0.632], ["Ga", 0.8119, 0.5826, 0.5164], ["O", 0.9092, 0.9176, 0.447], ["O", 0.6647, 0.9978, 0.6852], ["Nb", 0.7133, 0.5882, 0.4045], ["O", 0.4262, 0.4742, 0.5289], ["O", 0.4632, 0.5729, 0.6374], ["O", 0.2636, 0.6819, 0.3], ["O", 0.1029, 0.3242, 0.8726], ["Nb", 0.3752, 0.5541, 0.6976], ["O", 0.4842, 0.7403, 0.7249], ["O", 0.1504, 0.862, 0.7222], ["O", 0.4471, 0.2387, 0.6933], ["O", 0.1369, 0.9662, 0.4667], ["O", 0.5492, 0.9238, 0.4658], ["O", 0.1581, 0.8228, 0.3848], ["H", 0.0045, 0.108, 0.3175], ["H", 0.077, 0.4912, 0.1897], ["H", 0.8888, 0.05, 0.3588], ["H", 0.8765, 0.8366, 0.349], ["H", 0.4673, 0.3598, 0.9045], ["H", 0.117, 0.2349, 0.8733], ["H", 0.0588, 0.0421, 0.8902], ["H", 0.3447, 0.6551, 0.9041]]}, "structure_after_r2scan": {"lattice_angstrom": [[10.97, 0.0, 0.0], [-5.485, 9.5, 0.0], [0.0, 0.0, 26.482]], "sites_fractional": [["W", 0.1577, 0.62, 0.0572], ["S", 0.8244, 0.2864, 0.9979], ["S", 0.825, 0.2867, 0.1166], ["W", 0.3246, 0.9531, 0.0575], ["S", 0.9912, 0.6198, 0.9978], ["S", 0.9912, 0.62, 0.1165], ["W", 0.1573, 0.1189, 0.058], ["S", 0.824, 0.786, 0.9983], ["S", 0.8253, 0.7868, 0.117], ["W", 0.3253, 0.4528, 0.0578], ["S", 0.9912, 0.119, 0.9982], ["S", 0.9906, 0.1199, 0.1168], ["W", 0.4914, 0.7865, 0.0581], ["S", 0.1591, 0.4534, 0.9981], ["S", 0.1575, 0.4526, 0.1159], ["W", 0.4912, 0.2862, 0.0578], ["S", 0.1578, 0.9533, 0.9982], ["S", 0.1577, 0.9523, 0.1169], ["W", 0.6584, 0.6197, 0.058], ["S", 0.3229, 0.2846, 0.9992], ["S", 0.3245, 0.2859, 0.1173], ["W", 0.8243, 0.9528, 0.0576], ["S", 0.4922, 0.6203, 0.9996], ["S", 0.4916, 0.6197, 0.1174], ["W", 0.6581, 0.1198, 0.0575], ["S", 0.3252, 0.7866, 0.9983], ["S", 0.3237, 0.7861, 0.1169], ["W", 0.8249, 0.4532, 0.0574], ["S", 0.4913, 0.12, 0.9983], ["S", 0.4914, 0.1194, 0.1168], ["W", 0.9912, 0.7862, 0.0574], ["S", 0.6578, 0.4532, 0.9985], ["S", 0.6585, 0.4528, 0.117], ["W", 0.9908, 0.286, 0.0571], ["S", 0.6575, 0.9525, 0.9984], ["S", 0.6582, 0.9536, 0.117], ["Nb", 0.1131, 0.4973, 0.2899], ["O", 0.5585, 0.7412, 0.502], ["Nb", 0.26, 0.77, 0.8272], ["Nb", 0.0353, 0.395, 0.6923], ["O", 0.3024, 0.5317, 0.8035], ["O", 0.6573, 0.3267, 0.6208], ["Nb", 0.5694, 0.0459, 0.4033], ["O", 0.6877, 0.2313, 0.3827], ["O", 0.693, 0.6132, 0.5692], ["O", 0.9715, 0.4571, 0.6251], ["O", 0.9951, 0.0885, 0.5898], ["O", 0.3667, 0.6866, 0.5644], ["Nb", 0.4634, 0.323, 0.7615], ["Nb", 0.7129, 0.8936, 0.4573], ["O", 0.7385, 0.0268, 0.4062], ["O", 0.0799, 0.1995, 0.4921], ["O", 0.7593, 0.4052, 0.5257], ["O", 0.9855, 0.3704, 0.5359], ["Nb", 0.9959, 0.0019, 0.5176], ["O", 0.989, 0.7879, 0.6372], ["O", 0.4495, 0.9252, 0.356], ["O", 0.1488, 0.6517, 0.7809], ["O", 0.8604, 0.3944, 0.711], ["Nb", 0.872, 0.3958, 0.3702], ["O", 0.4618, 0.162, 0.5467], ["O", 0.018, 0.3516, 0.7645], ["O", 0.0007, 0.6282, 0.5471], ["O", 0.9993, 0.9646, 0.7685], ["O", 0.4401, 0.674, 0.891], ["O", 0.364, 0.0253, 0.6349], ["O", 0.8912, 0.6617, 0.4481], ["Nb", 0.0861, 0.3663, 0.4751], ["Nb", 0.4324, 0.4304, 0.4611], ["O", 0.3001, 0.1254, 0.7685], ["O", 0.905, 0.4162, 0.8353], ["Nb", 0.5478, 0.6449, 0.5716], ["O", 0.9087, 0.3483, 0.309], ["Nb", 0.8095, 0.7958, 0.8017], ["Nb", 0.3156, 0.024, 0.7053], ["O", 0.9597, 0.0441, 0.3453], ["O", 0.3913, 0.3472, 0.8217], ["O", 0.206, 0.5724, 0.6902], ["O", 0.9118, 0.8351, 0.8562], ["Ga", 0.012, 0.8423, 0.4182], ["O", 0.175, 0.0069, 0.5571], ["O", 0.6475, 0.5378, 0.4732], ["O", 0.7835, 0.5005, 0.3625], ["O", 0.1882, 0.3938, 0.2924], ["O", 0.7282, 0.9088, 0.7862], ["O", 0.8095, 0.9805, 0.5195], ["O", 0.0733, 0.559, 0.3641], ["O", 0.192, 0.5697, 0.5014], ["O", 0.7077, 0.1362, 0.7797], ["O", 0.628, 0.6368, 0.8226], ["O", 0.431, 0.0703, 0.4391], ["O", 0.66, 0.744, 0.4103], ["O", 0.4565, 0.4471, 0.9089], ["Nb", 0.4617, 0.2166, 0.6141], ["O", 0.357, 0.2449, 0.4733], ["O", 0.2093, 0.9046, 0.8386], ["O", 0.8599, 0.9284, 0.6728], ["O", 0.5215, 0.4657, 0.3942], ["O", 0.932, 0.8089, 0.5361], ["O", 0.0682, 0.5171, 0.2226], ["O", 0.3016, 0.8711, 0.5141], ["O", 0.1801, 0.622, 0.876], ["O", 0.6539, 0.8447, 0.5991], ["O", 0.8399, 0.7109, 0.7413], ["O", 0.1312, 0.1123, 0.868], ["O", 0.1801, 0.416, 0.6019], ["Nb", 0.8029, 0.3276, 0.7768], ["O", 0.4775, 0.4849, 0.7338], ["O", 0.329, 0.2782, 0.6076], ["Nb", 0.1469, 0.5504, 0.5757], ["Nb", 0.9713, 0.8642, 0.7012], ["O", 0.642, 0.3554, 0.7803], ["O", 0.8816, 0.7714, 0.3633], ["Nb", 0.5882, 0.9355, 0.7547], ["Ga", 0.148, 0.0171, 0.8118], ["Nb", 0.0938, 0.8086, 0.5801], ["O", 0.4574, 0.8593, 0.8097], ["O", 0.2673, 0.435, 0.4418], ["Nb", 0.1038, 0.4565, 0.8308], ["Nb", 0.3815, 0.7576, 0.4972], ["O", 0.3274, 0.7109, 0.4258], ["O", 0.4474, 0.9906, 0.732], ["O", 0.2095, 0.3498, 0.6944], ["O", 0.1462, 0.0711, 0.6744], ["O", 0.1945, 0.7299, 0.6091], ["O", 0.953, 0.3381, 0.427], ["O", 0.7542, 0.1507, 0.5873], ["Nb", 0.4471, 0.5393, 0.8482], ["Nb", 0.1454, 0.2147, 0.6363], ["O", 0.9626, 0.2143, 0.6626], ["Nb", 0.323, 0.0593, 0.4948], ["Nb", 0.8147, 0.3422, 0.5798], ["Nb", 0.2548, 0.7492, 0.3677], ["Nb", 0.7759, 0.013, 0.6293], ["Ga", 0.8196, 0.6023, 0.5167], ["O", 0.9063, 0.9258, 0.4484], ["O", 0.6716, 0.0089, 0.6845], ["Nb", 0.7156, 0.603, 0.4044], ["O", 0.4263, 0.4844, 0.5297], ["O", 0.4611, 0.5767, 0.6375], ["O", 0.2684, 0.6901, 0.3021], ["O", 0.1137, 0.3275, 0.8679], ["Nb", 0.3777, 0.5642, 0.6989], ["O", 0.4908, 0.7465, 0.7228], ["O", 0.1485, 0.8635, 0.7208], ["O", 0.4451, 0.2384, 0.6926], ["O", 0.1371, 0.9785, 0.4662], ["O", 0.5483, 0.9362, 0.4671], ["O", 0.161, 0.8415, 0.3835], ["H", 0.0097, 0.1164, 0.3204], ["H", 0.0872, 0.4773, 0.1931], ["H", 0.8964, 0.0678, 0.3627], ["H", 0.8762, 0.8512, 0.3493], ["H", 0.429, 0.3491, 0.9057], ["H", 0.1257, 0.2064, 0.867], ["H", 0.0539, 0.0408, 0.888], ["H", 0.3658, 0.6639, 0.9134]]}, "definitions": "The barrier for holes is the channel's valence edge less the insulator's, and that for electrons is the insulator's conduction edge less the channel's. By our own rule, the glass's valence edge passes over one filled level for every 20 anions, which in oxides usually puts it 0.2 to 0.7 eV under the highest, and with nitrogen can put it further. Its conduction edge passes over up to as many empty levels that are spread over fewer than ten atoms.", "run_times": ["r²SCAN and HSE06 on the channel in our DFT code, 2 runs (3 to 12 atoms): 22 to 28 s each on 16 vCPUs (AMD EPYC, Intel Xeon).", "melt, quench and vibrations of the glass with PET-MAD, 6 runs (102 atoms): 2,081 to 2,597 s each on 4 vCPUs (AMD EPYC).", "r²SCAN relaxation of the glass in our DFT code, 6 runs (102 atoms): 242 to 1,016 s each on 16 vCPUs (AMD EPYC, Intel Xeon).", "levels of the glass in our DFT code, once with HSE06 and twice with dielectric-dependent PBE0, 6 runs (102 atoms): 358 to 429 s each on 16 vCPUs (AMD EPYC).", "melt and quench of the film with PET-MAD, 16 runs (121 atoms): 772 to 2,103 s each on 4 vCPUs (AMD EPYC, Intel Xeon).", "relaxation of the sheet on the film with PET-MAD and D3, 16 runs (157 atoms): 383 to 589 s each on 4 vCPUs (AMD EPYC, Intel Xeon).", "r²SCAN+rVV10 relaxation of the stack in our DFT code, 16 runs (157 atoms): 59 to 190 s each on 16 vCPUs (AMD EPYC, Intel Xeon)."]}